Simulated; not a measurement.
{"formula": "InGaAs2", "space_group": "I-42d", "property": "point defect", "of": {"defect": "In on Ga's site"}, "method": {"name": "HSE06 supercell at one k-point, with the atoms held where r²SCAN+rVV10 left them after a search in PBEsol, and corrected for its size", "program": "VASP 6.6.1, with our DFT code for the band gap and the permittivities, and pydefect 0.10.1 for the correction", "known_error": "This sort of defect wasn't checked systematically, but donors' levels deeper than 0.1 eV were 0.3 eV from measured ones on average, and anion vacancies' 0.5 eV."}, "notes": ["Charges from +2 to −2 were calculated, in a supercell of 48 atoms whose images lie 11.0 Å apart. There, at one mean-value k-point, away from Γ, VASP relaxed twelve defect structures with PBEsol, and then, with r²SCAN+rVV10, the best at each charge that the defect held. A relaxation stops, often at its first step in the second functional, once it is predicted to gain under 4 meV more in the first or 8 meV in the second, and that gain is counted. One that runs out of steps may have up to 50 meV left. The size correction (after Kumagai and Oba) uses a static permittivity of 13.8 to 13.9 by axis, from our DFT code's perturbation theory with r²SCAN. That functional gives this crystal a direct gap of only 0.53 eV, so the permittivity is a rough one, from a coarse k-mesh that avoids the points of high symmetry.", "VASP then ran HSE06 on one of the defect's structures and on the perfect cell, with the atoms held. Those are the states that were stable in r²SCAN or might become so, and the hybrid hasn't tested any other charge. The valence-band top is the perfect cell's highest level, moved by r²SCAN's step from its k-point to the true top, and the gap of 0.9 eV is HSE06's by our DFT code.", "An electron that might trap itself beside it wasn't sought. Only the nearest neighbours are listed, so longer bonds may be left out."], "caution": "The crystal's structure or ground state is in some doubt; see the notes after the results.", "values": {"host_band_gap_eV": 0.86, "stable_charges": [0], "transition_levels": []}, "structure": {"cell": {"a": 5.875, "c": 11.654}, "sites": [["In", "4a", 0, 0, 0], ["Ga", "4b", 0, 0, 0.5], ["As", "8d", 0.2757, 0.25, 0.125]], "relaxed_in": "r²SCAN+rVV10", "starting_structure": "a calculated one from the Alexandria database"}, "ground_state": {"method": "r²SCAN+rVV10", "program": "our DFT code", "energy_above_hull_meV_per_atom": 8, "magnetic_order": "none"}, "notes_on_the_results": {"notes": ["The defect is neutral at every Fermi level, with no level found in the gap. No positive state was found to be stable in the gap. No negative state was found to be stable in the gap.", "Counting from the valence-band top, the study from r²SCAN+rVV10's energies, in the same gap, has no level in the gap.", "At a charge of 0, it has 4 As at 2.60 Å, where Ga had 4 As at 2.45 Å.", "The remaining notes are on the crystal's structure and ground state.", "Only estimates put some other structures of this formula higher, so one may still be lower. They rest partly on a stored DFT result in our DFT code's r²SCAN, shifted by a fit to the scale of our DFT code's r²SCAN+rVV10, and partly on a structure that a learned potential relaxed, and DFT didn't.", "At its size, the gap in r²SCAN+rVV10 is typically 20 to 40% too narrow, by our tests, and can be under half the real one."]}, "run_times": {"this_property": ["Our DFT code, r²SCAN single point, 2 runs (8 atoms): 7 s (75 k-points) and 13 s (200 k-points) on 4 vCPUs (AMD EPYC).", "Our DFT code, r²SCAN single point with band energies, 3 runs (8 atoms): from 10 s (5×5×5 k-mesh, bands at 4 k-points) to 21 s (147 k-points, bands at 70 k-points) on 4 vCPUs (AMD EPYC), summing to 42 s.", "Our DFT code, HSE06 single point (8 atoms, 75 k-points): 31 s on 16 vCPUs (AMD EPYC).", "Our DFT code, r²SCAN DFPT permittivity and Born charges with their ground state (8 atoms, 75 k-points): 9.6 min on 4 vCPUs (AMD EPYC).", "Our DFT code, r²SCAN DFPT Γ-point phonons with their ground state (8 atoms, 75 k-points): 8.4 min on 16 vCPUs (AMD EPYC).", "pydefect, finite-size charge corrections, 11 runs: 2 to 3 s each on 4 vCPUs (AMD EPYC), summing to 27 s.", "Its runs, timed or not, include those on the perfect crystal, and the semilocal search for the defect's structures."]}}